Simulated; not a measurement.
{"formula": "LaBr3", "space_group": "P6_3/m", "property": "the gap and the moments in a hybrid functional", "method": {"name": "a hybrid functional, starting from the crystal as relaxed in r²SCAN+rVV10", "program": "dft", "settings": {"hybrid": "r2SCAN0"}, "run_in": "r²SCAN0", "as_run": ["The DFT code calculated the crystal as relaxed in r²SCAN+rVV10, with no atom moved, in r²SCAN0, which has 25% exact exchange at every range, with the rest of exchange and correlation from r²SCAN."], "in_general": "Bands and any moments are made self-consistent in the hybrid from the ground state's magnetic order, with atoms held and without spin–orbit coupling. The less a crystal screens, the more exact exchange it needs. In our tests against 125 nonmagnetic solids' measured gaps, HSE06 was mostly nearer where PBE0 gave under 5 eV, which averaged 0.5 too wide. PBE0 was nearer above. Beyond 6.5 eV both fell short. The DFT code gives the levels and the moments, and our own scripts find the band edges among them."}, "notes": ["The DFT code calculated the crystal as relaxed in r²SCAN+rVV10, with no atom moved, in r²SCAN0, which has 25% exact exchange at every range, with the rest of exchange and correlation from r²SCAN."], "structure": {"cell": {"a": 7.964, "c": 4.509}, "sites": [["La", "2c", "1/3", "2/3", 0.25], ["Br", "6h", 0.3841, 0.086, 0.25]], "relaxed_in": "r²SCAN+rVV10", "starting_structure": "a measured one from the Crystallography Open Database"}, "values": {"band_gap_by_r²SCAN0_in_eV": 5.66}, "notes_on_the_results": {"notes": ["Band gap (r²SCAN0): 5.66 eV, direct, at Γ. r²SCAN+rVV10's own gap is 3.61 eV, and direct."]}, "run_times": {"this_calculation": ["r²SCAN0 single point with band energies (8 atoms, 36 k-points, bands at 3 k-points): 13 s on 16 vCPUs (AMD EPYC)."]}}